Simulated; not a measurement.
{"formula": "Nb2Ir9Cu", "space_group": "P4/mmm", "property": "Bader charges", "method": {"name": "r²SCAN, with Bader's analysis of the density", "program": "our DFT code", "known_error": "In our tests on over 100 crystals, our DFT code's and VASP's mean charges of an element differed by 0.01 e in the median, and by about 0.3 e at most, in perchlorates, where our DFT code's match a calculation with all the electrons."}, "notes": ["Sites are numbered by element in the order of the structure's list, and are given only where an element's atoms differ by 0.05 e or more.", "A Bader charge is not an oxidation state: in a salt it's usually smaller, and in an alloy it also counts how the atoms share the space.", "Our own script averages the atoms' charges, and gives any maximum of the density on a bond between two like atoms of a non-metal or metalloid to those atoms.", "Electrons between the atoms, as in an electride, count as an atom's unless the density has a maximum there.", "The values leave out spin–orbit coupling."], "values": {"mean_charges_e": {"Nb": 1.68, "Ir": -0.42, "Cu": 0.41}, "charges_of_unlike_sites_e": {"Ir1": -0.22, "Ir2": -0.52, "Ir3": -0.51, "Ir4": -0.37}, "mean_basin_volumes_Å3": {"Nb": 10.8, "Ir": 15.8, "Cu": 9.8}}, "structure": {"cell": {"a": 3.878, "c": 11.563}, "sites": [["Nb", "2g", 0, 0, 0.3264], ["Ir", "1c", 0.5, 0.5, 0], ["Ir", "2e", 0, 0.5, 0.5], ["Ir", "2h", 0.5, 0.5, 0.3327], ["Ir", "4i", 0, 0.5, 0.1648], ["Cu", "1a", 0, 0, 0]], "relaxed_in": "r²SCAN", "starting_structure": "a calculated one from the Alexandria database"}, "ground_state": {"method": "r²SCAN", "program": "our DFT code", "energy_above_hull_meV_per_atom": 61, "magnetic_order": "none"}, "run_times": {"this_property": ["Our DFT code, r²SCAN single point with Bader charges (12 atoms, 486 k-points): 80 s on 4 vCPUs (Intel Xeon)."]}}